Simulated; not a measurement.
{"formula": "BaLa2ZnO5", "space_group": "I4/mcm", "property": "point defect", "of": {"defect": "N on O's site", "site": ["O", "16l", 0.1452, 0.6452, 0.3661]}, "method": {"name": "HSE06 supercell at one k-point, with the atoms held where r²SCAN left them after a search in PBEsol, and corrected for its size", "program": "VASP 6.6.1, with our DFT code for the band gap and the permittivities, and pydefect 0.10.1 for the correction", "known_error": "Only two deep acceptors' levels were checked, which were 0.06 and 0.13 eV deeper than measured."}, "notes": ["The remaining notes are on the crystal's structure and ground state.", "The gap in r²SCAN is typically 20 to 30% too narrow, by our tests."], "caution": "Some of these results are doubtful; see the notes after them.", "structure": {"cell": {"a": 6.905, "c": 11.588}, "sites": [["Ba", "4a", 0, 0, 0.25], ["La", "8h", 0.1747, 0.6747, 0], ["Zn", "4b", 0, 0.5, 0.25], ["O", "4c", 0, 0, 0], ["O", "16l", 0.1452, 0.6452, 0.3661]], "relaxed_in": "r²SCAN", "starting_structure": "a measured one from the Crystallography Open Database"}, "values": {"host_band_gap_eV": 4.65, "stable_charges": [3, 2, 0, -1], "transition_levels": [{"charges": "+3/+2", "above_valence_band_eV": 0.81, "below_conduction_band_eV": 3.84}, {"charges": "+2/0", "above_valence_band_eV": 1.15, "below_conduction_band_eV": 3.51}, {"charges": "0/-1", "above_valence_band_eV": 1.68, "below_conduction_band_eV": 2.97}]}, "ground_state": {"method": "r²SCAN", "program": "our DFT code", "energy_above_hull_meV_per_atom": 0, "magnetic_order": "none"}, "notes_on_the_results": {"notes": ["Charges from +3 to −1 were calculated, in a supercell of 72 atoms whose images lie 9.8 Å apart. There, at one mean-value k-point, away from Γ, VASP relaxed 20 defect structures with PBEsol, and then, with r²SCAN, the best at each charge that the defect held. A relaxation stops, often at its first step in the second functional, once it is predicted to gain under 4 meV more in the first or 8 meV in the second, and that gain is counted. One that runs out of steps may have up to 50 meV left. The size correction (after Kumagai and Oba) uses a static permittivity of 25 to 34 by axis. Of two sites it is on the one that is lowest at a charge of −1, by 0.71 eV in PBEsol. Its other charges were started only there, and on another site its levels may differ.", "VASP then ran HSE06 on five of the defect's structures and on the perfect cell, with the atoms held. Those are the states that were stable in r²SCAN or might become so, and the hybrid hasn't tested any other charge. The valence-band top is the perfect cell's highest level, moved by r²SCAN's step from its k-point to the true top, and the gap of 4.7 eV is HSE06's by our DFT code.", "As the Fermi level rises through the gap, the defect's charge goes from +3 to +2, then 0, then −1. (+3/+2) lies 0.81 eV above the valence-band top and 3.84 eV below the conduction-band bottom. (+2/0) lies 1.15 eV above the valence-band top and 3.51 eV below the conduction-band bottom. It takes more than one electron at once (negative U), and there the charge +1 lies 0.29 eV higher. (0/−1) lies 1.68 eV above the valence-band top and 2.97 eV below the conduction-band bottom.", "Counting from the valence-band top, the study from r²SCAN's energies, in the same gap, has (+3/+2) at 0.89 eV; (+2/+1) at 0.97 eV; (+1/0) at 1.01 eV; (0/−1) at 1.75 eV.", "At a charge of −1, it has 1 Zn at 1.92 Å and 3 La at 2.27 to 2.66 Å, where O had 1 Zn at 1.95 Å and 3 La at 2.35 to 2.71 Å. At a charge of 0, with one unpaired electron and 72% of the atoms' spin on one N, it has 1 Zn at 1.92 Å and 3 La at 2.43 to 2.66 Å, where O had 1 Zn at 1.95 Å and 3 La at 2.35 to 2.71 Å. At a charge of +2, with one unpaired electron and 89% of the atoms' spin on one N and one O, it has 1 O at 1.35 Å, 1 Zn at 2.00 Å and 2 La at 2.62 Å, where O had 1 Zn at 1.95 Å and 3 La at 2.35 to 2.71 Å (of which 1 La is now 4.42 Å away), and lies 2.3 Å off the site, and one O atom has moved 1.3 Å towards the defect's site. At a charge of +3, with two unpaired electrons and 83% of the atoms' spin on one N and one O, it has 1 O at 1.27 Å, 1 Zn at 1.98 Å and 2 La at 2.71 Å, where O had 1 Zn at 1.95 Å and 3 La at 2.35 to 2.71 Å (of which 1 La is now 4.27 Å away), and lies 2.1 Å off the site, and one O atom has moved 1.4 Å towards the defect's site.", "At a charge of +3, HSE06 leaves a force of 1.7 eV/Å, net of any in the perfect cell, on an atom, so that state might gain up to some tenths of an eV by relaxing.", "Much of the conduction-band bottom lies on La, whose 4f levels r²SCAN misplaces, so the defect's levels are less sure than usual.", "Each charge's spin was chosen at a k-point that splits degenerate levels, and in PBEsol unless another came close there, so a higher one may be the true one. At a charge of +2 and +3 it has moved so far that it is really an interstitial beside a vacancy. Only the nearest neighbours are listed, so longer bonds may be left out.", "HSE06 often makes so wide a gap too narrow, by a few tenths of an eV or, in the widest, by over 2 eV, so levels may lie further from one edge or both than is given, and one just inside the true gap may be missed."]}, "run_times": {"this_property": ["Our DFT code, r²SCAN single point (18 atoms, 32 k-points): 10 s on 4 vCPUs (AMD EPYC).", "Our DFT code, HSE06 single point with band energies (18 atoms, 16 k-points, bands at 1 k-point): 37 s on 16 vCPUs (AMD EPYC).", "Our DFT code, r²SCAN single point with band energies (18 atoms, 75 k-points, bands at 4 k-points): 11 s on 4 vCPUs (AMD EPYC).", "Our DFT code, r²SCAN DFPT Γ-point phonons, permittivity and Born charges with their ground state (18 atoms, 32 k-points, further k-points of its own for the field's response): 23 s on 16 vCPUs (AMD EPYC).", "pydefect, finite-size charge corrections, 26 runs: 2 to 4 s each on 4 vCPUs, summing to 57 s.", "Its runs, timed or not, include those on the perfect crystal, and the semilocal search for the defect's structures."]}}